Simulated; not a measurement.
{"formula": "CrN", "space_group": "P-6m2", "property": "optical response and colour of a metal", "method": {"name": "r²SCAN", "program": "dft", "known_error": "In our tests on 21 metals, its reflectance near 633 nm missed the measured one by 4 percentage points in the median, but by 19 to 28 in copper, TiN and AuAl₂, and in an earlier test by 38 in VN."}, "notes": ["The spectrum is that of independent particles, without local fields or spin–orbit coupling. The free electrons' damping isn't calculated, but taken as 0.1 eV. The transitions between bands are smeared by 0.1 eV, and their lifetimes, which would smooth peaks and dips, are left out.", "A reflectance is a flat surface's at normal incidence, and the colour is that of its mirror reflection in daylight. They and ε are means over polarisations. The film is free-standing and has that mean ε, and the sunlight is AM1.5G. The sphere is far smaller than the wavelength, and a value for a range is a mean over photon energy.", "These are the figures of the magnetic order that is given, and can change much with that order. The plasma energy and colour can be far off if the moments are false. Its magnetic order, with its orbitals, has less symmetry than the structure, and so adds to any difference between polarisations. Domains, or warmth, would average that part out.", "The lowest plasmon is taken as the first energy at which ε₁ rises through zero with an ε₂ under 2, or under 5 if that zero is sharp. The strongest peak of energy loss can lie far higher. Over 8 eV ε₁ often grazes zero, so the plasmon can be many eV wide, and another zero could have counted. Its energy hasn't been tested against measurement.", "The remaining notes are on the crystal's structure and ground state.", "r²SCAN can give a metal moments that are too large, or that the real one lacks, and can choose the wrong order."], "caution": "The crystal's structure or ground state is in some doubt; see the notes after the results.", "values": {"unscreened_plasma_energy_of_free_electrons_eV": 2.83, "polarisation_of_plasmon_and_onset": "along c", "lowest_plasmon_eV": 12.63, "interband_onset_eV": null, "reflectance_percent": {"450 nm": 44, "550 nm": 46, "633 nm": 47, "650 nm": 47}, "permittivity_at_633_nm": {"ε1": 8.7, "ε2": 18}, "interband_ε2": {"0.5 eV": 30, "0.75 eV": 21, "1 eV": 26, "1.25 eV": 18, "1.5 eV": 16, "2 eV": 17, "3 eV": 16, "5 eV": 10}, "colour_CIELAB": {"L*": 73, "a*": -1, "b*": 1, "C*": 1}, "sunlight_absorbed_by_an_opaque_piece_percent": 51, "daylight_through_a_10_nm_film_percent": 26, "width_of_hyperbolic_range_eV": null, "absorption_of_a_small_sphere_in_water_um2_per_um3": {"400 to 700 nm": 11, "700 to 1350 nm": 5.8}, "mean_interband_ε2_from_800_to_2500_nm": 21}, "structure": {"cell": {"a": 2.745, "c": 2.6}, "sites": [["Cr", "1a", 0, 0, 0], ["N", "1d", "1/3", "2/3", 0.5]], "relaxed_in": "r²SCAN", "starting_structure": "a calculated one from the Alexandria database"}, "ground_state": {"method": "r²SCAN", "program": "dft", "energy_above_hull_meV_per_atom": 333, "magnetic_order": "antiferromagnetic"}, "notes_on_the_results": {"notes": ["The free electrons' plasma energy is 2.83 eV (2.1 across c and 3.9 along c). The plasmon is given for light polarised along c, where the crystal conducts best. That polarisation's ε₁ first rises through zero at 1.16 eV, but with an ε₂ of 13 that is too damped to count as a plasmon. The lowest zero that is sharp, or has little loss, is the plasmon at 12.63 eV.", "Up to 8 eV, the mean ε₂ of the transitions between bands has local peaks of 19 at 1.9 eV and 12 at 6.1 eV. For light polarised along c, the ε₂ of the transitions between bands is already over 1 at 0.3 eV, the lowest energy that is looked at, so no onset is given. A clear window, in which it stays under 1 just above the plasmon, is looked for only where the plasmon lies under 5 eV.", "At 633 nm, depending on the polarisation, the reflectance runs from 43 to 52%, a contrast of 9 points.", "Between 0.5 and 5 eV, a small sphere of it in water absorbs with its most prominent peak at 1.56 eV, where its cross-section for each volume is 7.3 μm² per μm³ and ε is 5.2 + 12i for the polarisation that absorbs most. By 5 eV that cross-section has risen further, to 48. The sphere's plasmon needs ε₁ near −3.5 and a small ε₂.", "From 0.51 eV to 0.96 eV the crystal is hyperbolic: ε₁ is negative for one polarisation and positive for another, and in both larger in size than ε₂. The loss matters least at 0.72 eV, where ε is 28 + 22i across c and −41 + 26i along c. Its lower end is set by the negative ε₁, and just beyond it ε is −77 + 77i along c. Its upper end is set by the negative ε₁, and just beyond it ε is −11 + 12i along c.", "The order of its spins splits polarisations that the structure makes alike, so its contrast between polarisations and any hyperbolic range may owe something to that order, and aren't given as values.", "The remaining notes are on the crystal's structure and ground state.", "The crystal lies 333 meV per atom above another structure of this formula, a measured one (COD 9016422) in space group Fm-3m.", "In its magnetic order, a distortion strains the crystal by up to 0.8% and shifts atoms by up to 0.05 Å, which is averaged out in the structure that is given."]}, "run_times": {"this_property": ["r²SCAN single point with independent-particle optics (8 atoms, 1,372 k-points, 45 empty bands, spin-polarised): 4.2 min on 16 vCPUs (AMD EPYC)."]}}